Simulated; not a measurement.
{"formula": "MnHf(AsO4)2", "space_group": "I-4m2", "property": "relaxed structure and formation energy", "method": {"name": "r²SCAN+U (U = 1.7 eV on Mn)", "program": "dft", "known_error": "On oxides and halides with a U in our tests, it missed measured formation enthalpies by 0.03 eV per atom and volumes by 1% on average. Its competing phases and elements may have used any of our builds. Put on one zero, their energies agreed within 0.13 meV per atom in nine of ten, but about one magnetic run in fifty ended in another state."}, "notes": ["A learned potential took the relaxation's first steps, and DFT finished it. No distortion of lower symmetry was looked for, except any that an order of spins or orbitals brings, so the crystal may be unstable against one.", "The values with spin–orbit coupling rest on a further run, with no atom moved and the spins started along c. All the others leave it out.", "The hull is built from a list of measured and predicted phases of these elements, in the same method. Most of those were relaxed by a learned potential and then loosely by DFT, which in a few left the potential's cell as it was.", "The energies of the metals with a U, and of O₂, F₂ and Cl₂, each have a shift that is fitted to measured formation enthalpies.", "A label such as As1 counts that element's sites, in the structure's order.", "Our list of phases has no other structure of this formula, so none was compared.", "Its gap is called direct or indirect in the zone of the magnetic cell, which is twice as large as the crystal's primitive cell and folds its bands.", "In our tests on oxides of divalent Mn or Ni, the gap in r²SCAN with a U was mostly too narrow, by up to 1.8 eV.", "r²SCAN+U can choose the wrong magnetic order, or give one to a crystal that really has none."], "structure": {"cell": {"a": 6.764, "c": 6.135}, "sites": [["Mn", "2a", 0, 0, 0], ["Hf", "2c", 0, 0.5, 0.25], ["As", "2b", 0, 0, 0.5], ["As", "2d", 0, 0.5, 0.75], ["O", "8i", 0.192, 0, 0.6741], ["O", "8i", 0.3174, 0, 0.0615]], "relaxed_in": "r²SCAN+U (U = 1.7 eV on Mn)", "before_relaxation": {"source": "a calculated one from the Alexandria database", "space_group": "I-4m2", "cell": {"a": 6.851, "c": 6.197}, "sites": [["Mn", "2a", 0, 0, 0], ["Hf", "2c", 0, 0.5, 0.25], ["As", "2b", 0, 0, 0.5], ["As", "2d", 0, 0.5, 0.75], ["O", "8i", 0.1924, 0, 0.6771], ["O", "8i", 0.318, 0, 0.0576]]}}, "values": {"formation_energy_eV_per_atom": -2.203, "energy_above_hull_meV_per_atom": 6, "band_gap_eV": 3.04, "gap_is_direct": false, "least_direct_gap_eV": 3.06, "density_g_per_cm3": 6.05, "volume_Å3_per_atom": 11.69, "magnetic_order": "antiferromagnetic", "kind_of_order_is_decided_in_this_method": true, "net_moment_μB_per_formula_unit": 0.0, "formation_energy_with_spin_orbit_eV_per_atom": -2.2, "band_gap_with_spin_orbit_eV": 3.03, "dimensions_of_bonding": 3, "is_polar": false, "nearest_neighbours_Å": {"As–O": 1.68, "Hf–O": 2.13, "Mn–O": 2.18}, "neighbours": {"Mn": "8 O (4 at 2.18 and 4 at 2.38 Å)", "Hf": "8 O (4 at 2.13 and 4 at 2.28 Å) [distorted HfO₈ triangular dodecahedron]", "As1": "4 O at 1.68 Å [AsO₄ tetrahedron, angles 101 to 114°]", "As2": "4 O at 1.69 Å [AsO₄ tetrahedron, angles 94 to 118°]", "O1": "1 As at 1.68 Å, 1 Hf at 2.13 Å and 1 Mn at 2.38 Å", "O2": "1 As at 1.69 Å, 1 Mn at 2.18 Å and 1 Hf at 2.28 Å"}, "shortest_distances_of_other_pairs_Å": {"Mn–Hf": 3.71}, "lowest_mixture_of_other_formulas": [{"formula": "Hf2O(AsO4)2", "space_group": "C2/m", "share_of_atoms": 0.542, "formation_energy_eV_per_atom": -2.595, "structure_is_by_analogy": true}, {"formula": "Mn2As2O7", "space_group": "C2/m", "share_of_atoms": 0.458, "formation_energy_eV_per_atom": -1.753, "structure_is_from": "the Materials Project"}], "energy_above_that_mixture_meV_per_atom": 6}, "notes_on_the_results": {"notes": ["Through its 8 O, Mn shares edges with 4 Hf and 2 As, and corners with 4 As. Through its 8 O, Hf shares edges with 4 Mn and 2 As, and corners with 4 As. Through its 4 O, As1 shares edges with 2 Mn, and corners with 4 Hf. Through its 4 O, As2 shares edges with 2 Hf, and corners with 4 Mn.", "The formation energy is relative to Mn's fitted energy, hcp Hf, black As (not its usual form) and O₂'s fitted energy.", "Occupations of the d shells' natural orbitals, out of 1 for each spin, with U = 1.7 eV on Mn: Mn, majority 1.00 × 3, 0.99, 0.98 and minority 0.07, 0.05, 0.04 × 2, 0.03."]}, "run_times": {"relaxation_and_ground_state": ["The learned potential PET-OMat, first guess at the structure, which DFT may not use (12 atoms): 11 s on 4 vCPUs (Intel Xeon).", "r²SCAN+U single point, 7 runs (spin-polarised): from 11 s (12 atoms, 4×4×4 k-mesh) to 33 s (48 atoms, 16 k-points, light settings) on 4 vCPUs (AMD EPYC), summing to 2.3 min.", "r²SCAN+U single point (24 atoms, 128 k-points, spin-polarised): 33 s on 16 vCPUs (AMD EPYC).", "r²SCAN+U relaxation (12 atoms, 4×4×4 k-mesh, spin-polarised, 7 steps): 25 s on 4 vCPUs (AMD EPYC).", "r²SCAN+U single point with band energies, 3 runs (24 atoms, spin-polarised): from 13 s (24 k-points, bands at 11 k-points) to 54 s (128 k-points, bands at 56 k-points) on 16 vCPUs (AMD EPYC), summing to 99 s.", "r²SCAN+U+SOC single point with band energies (24 atoms, 24 k-points, bands at 11 k-points): 93 s on 16 vCPUs (AMD EPYC).", "Together these used 72 vCPU-minutes."]}}